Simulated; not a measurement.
{"material": "amorphous Al₃₆Zr₃₁Hf₂₂La₁₁ oxynitride with 7% N", "family": "amorphous high-κ oxides", "design": {"base": "Al", "second": "Hf", "second_percent": 22, "third": "La", "third_percent": 11, "fourth": "Zr", "fourth_percent": 31, "nitrogen": 7}, "nominal_atomic_percent": {"Al": 13.31, "Hf": 8.13, "La": 4.07, "N": 4.41, "O": 58.62, "Zr": 11.46}, "method": "One cell of this glass, which learned potentials quenched from the melt and DFT then relaxed. One cell's values scatter about the glass's. Springs kept the hot anions from pairing. So fast a quench leaves more disorder than a real glass has, and the composition may really crystallise or unmix. VASP then calculated the cells in r²SCAN+rVV10 at one k-point, without spin. A cell counts as relaxed if no force is over 0.15 eV/Å. A learned potential proposes how the ions follow a strain or a field, and directions in which it slides are pinned. That can leave one cell's modulus a fifth too high. The moduli are Voigt's averages, an upper bound. Neighbours are counted within 1.32 times the cation's usual distance to its three nearest anions, and their means are over the cations. The mean bond length averages each kind of bond's median. The formation energy is from the elements' crystals and molecules, whose runs had their own cutoff and k-meshes, with no correction. The electrons' responses are plain r²SCAN's. The spectrum is of independent electrons on a finer mesh, with the empty bands raised by HSE06's shift. Tauc's line is fitted where α is 30,000 to 200,000 per cm, and no gap is given where it ends well below the cells' lowest transitions. The index is at 633 nm, from ε∞ in a finite field, with that spectrum's dispersion.", "check_against_measurements": {"summary": "Against measurements on dense films and bulk glasses of oxides and oxynitrides, this method's mean error, and its root-mean-square error in a change, were: density 1% low and 5% (45 cases); Young's modulus 18% low and 21% (29 cases); index 1% high and 3% (34 cases); dielectric constant κ 3% low and 37% (76 cases); Tauc gap 13% low and 23% (31 cases, and 1 with no value). Over amorphous materials of all sorts, they were 1% high and 2% for 50 bond lengths, and 1% high and 13% for 53 coordination numbers. No formation energy or thermal conductivity was compared.", "properties": {"density": {"bar": "met", "least_change_taken_as_resolved": "12%"}, "Young's modulus": {"bar": "missed, with an error in a change of 21% (23% among films), against a bar of 11% and 64% for predicting no change", "least_change_taken_as_resolved": "26%"}, "refractive index": {"bar": "missed, with an error in a change of 4.1% among films, against a bar of 3.5% and 19% for predicting no change", "least_change_taken_as_resolved": "7%"}, "dielectric constant κ": {"bar": "missed, with an error in a change of 37% (45% among films), against a bar of 15% and 90% for predicting no change", "least_change_taken_as_resolved": "57%"}, "Tauc gap": {"bar": "missed, with an error in a change of 23%, against a bar of 9% and 39% for predicting no change", "least_change_taken_as_resolved": "26%"}, "mean bond length": {"bar": "missed, with an error in a change of 2.7% among films, against a bar of 2% and 22% for predicting no change", "least_change_taken_as_resolved": "4%"}, "mean coordination number": {"bar": "missed, with an error in a change of 13% (15% among films), against a bar of 10% and 69% for predicting no change", "least_change_taken_as_resolved": "17%"}}}, "known_limit": "In the comparison with measurements, five of nine films with much La or Zr had a calculated κ of 1.6 to 1.8 times the measured one, though two of LaLuO₃ had a third too little. So a rise in κ that comes from adding either may not be real.", "atoms_in_the_cell": {"Al": 12, "Hf": 8, "La": 4, "N": 4, "O": 56, "Zr": 11}, "density_g_per_cm3": 5.763, "youngs_modulus_gpa": 147.707, "mean_coordination": 5.514, "mean_bond_length_angstrom": 2.077, "formation_energy_ev_per_atom": -3.416, "static_dielectric_constant": 15.432, "refractive_index": 2.019, "tauc_gap_ev": 4.62, "bulk_modulus_gpa": 123.881, "shear_modulus_gpa": 56.754, "electronic_dielectric_constant": 3.946, "hse06_gap_between_levels_at_gamma_ev": 4.454, "failures": [], "structure_from_the_learned_potential": {"cubic_cell_side_angstrom": 10.724, "positions_angstrom": {"Al": [[0.533, 5.347, 3.74], [6.716, 10.46, 1.806], [3.411, 5.73, 10.144], [6.097, 2.144, 0.738], [9.212, 0.124, 3.871], [4.661, 8.883, 10.568], [6.756, 6.373, 5.018], [0.505, 9.827, 8.503], [0.564, 3.427, 10.12], [4.559, 3.143, 4.781], [10.285, 9.004, 0.712], [10.559, 2.363, 2.547]], "Hf": [[2.646, 3.969, 1.931], [6.557, 10.384, 8.346], [4.962, 3.014, 8.021], [0.299, 6.533, 9.215], [6.434, 0.41, 5.211], [1.127, 8.635, 4.341], [2.257, 7.635, 1.598], [9.209, 1.322, 10.365]], "La": [[3.109, 0.939, 10.066], [9.013, 8.126, 6.566], [8.644, 4.538, 1.176], [3.346, 0.305, 3.073]], "N": [[6.108, 8.999, 0.923], [4.842, 10.076, 4.775], [8.816, 3.403, 6.855], [0.557, 8.476, 2.157]], "O": [[7.474, 10.631, 3.426], [6.188, 2.409, 4.756], [8.278, 0.656, 8.703], [3.001, 8.532, 3.321], [7.201, 9.807, 6.552], [4.066, 5.087, 8.623], [8.706, 9.051, 1.53], [7.021, 8.435, 8.89], [2.706, 1.998, 1.551], [8.915, 2.891, 2.957], [4.226, 3.987, 3.273], [1.826, 10.36, 5.104], [8.699, 1.215, 5.245], [9.976, 5.839, 2.458], [10.177, 4.777, 9.951], [1.472, 5.302, 7.91], [7.131, 6.541, 6.715], [3.137, 9.321, 0.649], [1.95, 6.765, 10.423], [7.558, 0.973, 0.742], [6.409, 4.41, 8.011], [4.813, 10.163, 9.329], [0.592, 2.308, 6.38], [8.18, 3.044, 9.981], [10.227, 10.317, 7.149], [3.138, 2.215, 7.982], [5.262, 6.744, 4.083], [7.321, 6.466, 1.789], [5.314, 0.926, 1.8], [5.177, 2.312, 9.943], [4.342, 4.153, 6.199], [10.564, 10.276, 10.203], [9.699, 5.874, 7.649], [10.501, 2.543, 0.768], [9.837, 9.313, 4.448], [1.949, 5.908, 2.656], [2.149, 4.059, 10.589], [0.943, 3.634, 2.983], [7.403, 5.979, 9.775], [5.837, 1.29, 7.217], [1.638, 4.929, 5.298], [0.409, 8.148, 8.124], [6.379, 3.732, 1.472], [10.648, 2.186, 8.98], [3.38, 1.859, 4.984], [7.889, 7.567, 4.49], [2.011, 10.624, 8.204], [9.749, 7.589, 10.462], [4.049, 5.481, 1.094], [4.551, 7.123, 6.821], [6.971, 4.868, 4.135], [4.604, 7.228, 9.885], [10.535, 0.698, 2.908], [2.359, 7.547, 5.642], [10.683, 6.995, 4.583], [9.864, 4.573, 4.775]], "Zr": [[8.17, 3.338, 4.771], [5.626, 5.339, 2.428], [9.55, 1.468, 7.152], [4.204, 8.213, 5.019], [8.328, 4.496, 8.561], [2.194, 1.103, 6.473], [5.83, 6.444, 8.325], [7.532, 7.809, 0.147], [2.991, 5.689, 6.634], [9.235, 7.583, 3.061], [0.052, 4.392, 6.522]]}}, "structure_relaxed_by_dft": {"cubic_cell_side_angstrom": 10.71, "positions_angstrom": {"Al": [[0.526, 5.334, 3.745], [6.716, 10.45, 1.807], [3.384, 5.705, 10.131], [6.089, 2.147, 0.749], [9.198, 0.116, 3.858], [4.651, 8.874, 10.535], [6.747, 6.341, 5.026], [0.498, 9.815, 8.483], [0.572, 3.438, 10.096], [4.551, 3.143, 4.762], [10.288, 9.006, 0.723], [10.559, 2.36, 2.532]], "Hf": [[2.641, 3.977, 1.935], [6.552, 10.366, 8.338], [4.96, 3.002, 8.017], [0.301, 6.527, 9.202], [6.42, 0.405, 5.212], [1.123, 8.609, 4.334], [2.274, 7.618, 1.597], [9.207, 1.323, 10.369]], "La": [[3.095, 0.932, 10.048], [8.996, 8.099, 6.564], [8.628, 4.533, 1.174], [3.318, 0.296, 3.044]], "N": [[6.114, 9.005, 0.889], [4.815, 10.083, 4.768], [8.792, 3.391, 6.845], [0.573, 8.46, 2.164]], "O": [[7.462, 10.61, 3.428], [6.174, 2.402, 4.749], [8.277, 0.63, 8.718], [3.012, 8.497, 3.321], [7.185, 9.787, 6.545], [4.055, 5.078, 8.612], [8.704, 9.064, 1.53], [7.02, 8.403, 8.856], [2.671, 1.999, 1.534], [8.912, 2.888, 2.941], [4.222, 3.997, 3.262], [1.802, 10.349, 5.079], [8.703, 1.208, 5.229], [9.959, 5.832, 2.463], [10.159, 4.778, 9.932], [1.472, 5.284, 7.906], [7.141, 6.477, 6.719], [3.141, 9.32, 0.657], [1.946, 6.772, 10.402], [7.556, 0.996, 0.766], [6.389, 4.401, 8.033], [4.789, 10.137, 9.284], [0.587, 2.297, 6.368], [8.178, 3.032, 9.961], [10.188, 10.29, 7.137], [3.131, 2.221, 7.966], [5.258, 6.727, 4.089], [7.328, 6.483, 1.799], [5.302, 0.923, 1.801], [5.167, 2.301, 9.935], [4.357, 4.147, 6.188], [10.566, 10.264, 10.183], [9.688, 5.87, 7.641], [10.496, 2.572, 0.763], [9.816, 9.286, 4.433], [1.934, 5.897, 2.654], [2.155, 4.091, 10.569], [0.951, 3.624, 3.0], [7.4, 5.965, 9.786], [5.843, 1.289, 7.216], [1.639, 4.926, 5.292], [0.406, 8.134, 8.106], [6.36, 3.744, 1.461], [10.643, 2.182, 8.973], [3.35, 1.879, 4.942], [7.862, 7.55, 4.498], [2.0, 10.614, 8.183], [9.743, 7.589, 10.457], [4.027, 5.503, 1.102], [4.562, 7.115, 6.819], [6.966, 4.854, 4.116], [4.587, 7.215, 9.877], [10.501, 0.685, 2.859], [2.359, 7.532, 5.646], [10.657, 6.976, 4.582], [9.857, 4.551, 4.766]], "Zr": [[8.158, 3.32, 4.754], [5.618, 5.361, 2.421], [9.532, 1.465, 7.153], [4.207, 8.205, 5.024], [8.313, 4.5, 8.547], [2.203, 1.104, 6.449], [5.818, 6.43, 8.328], [7.545, 7.805, 0.135], [2.996, 5.676, 6.627], [9.203, 7.575, 3.058], [0.057, 4.382, 6.515]]}}, "run_times": ["melt and quench on the learned potential PET-MAD-S 1.6 (with VASP's single points, to correct its pressure), 6 runs (95 to 100 atoms): 4,884 to 5,285 s each on 4 vCPUs (AMD EPYC).", "r²SCAN+rVV10 relaxation in VASP, 6 runs (95 to 100 atoms): 463 to 1,939 s each on 16 vCPUs (AMD EPYC).", "r²SCAN response to a field in VASP, 4 runs (95 to 100 atoms): 1,751 to 2,971 s each on 16 vCPUs (AMD EPYC, Intel Xeon).", "r²SCAN+rVV10 force constants in VASP, 4 runs (95 to 100 atoms): 707 to 974 s each on 16 vCPUs (AMD EPYC, Intel Xeon).", "r²SCAN+rVV10 elastic constants in VASP, 6 runs (95 to 100 atoms): 811 to 1,879 s each on 16 vCPUs (AMD EPYC).", "HSE06 levels in VASP, 4 runs (95 to 100 atoms): 346 to 473 s each on 16 vCPUs (AMD EPYC).", "r²SCAN optical spectrum in VASP, 4 runs (95 to 100 atoms): 646 to 801 s each on 16 vCPUs (AMD EPYC, Intel Xeon)."]}